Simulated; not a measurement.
{"subject": "Segregation of P in place of Si to the coincidence interface of Si-terminated CoSi2(111) with Ru(0001)", "series": ["Guests in place of Si at the coincidence interface of Si-terminated CoSi2(111) with Ru(0001), in which the guest changes", "P in place of Si at the interfaces of CoSi2 (fluorite), in which the other material or the faces that meet changes"], "method": "Plane-wave PAW r²SCAN, at a cutoff of 510 eV, with no spin–orbit coupling, zero-point energy or entropy. The periodic cell has 157 sites and one guest for every 0.86 nm² of the interface, 9.9 Å from its images. Its size is fixed, and its second interface, whose atoms are held, is 15.3 Å away across the CoSi2. The learned potential PET-MAD proposed forms at the interface from 48 starts. r²SCAN relaxed 6 of those forms, mostly the likeliest to be lowest. The perfect crystal, in a cell of 96 sites, was searched likewise. Throughout, the perfect crystal included, the guest replaces one Si atom. It may prefer another sort of site, which isn't compared here. A guest beside a vacancy wasn't tried, and a large one may lie lower there. Nor was it tried on the sites of the Ru or inside that, where it may lie lower. Relaxations ran to 0.015 eV/Å, looser than the program's default, on 4 k-points with a Gaussian smearing of 0.25 eV. Each energy is a single point on 27 k-points, at a smearing of 0.15 eV, with a search for lower electronic states, extrapolated to no smearing. In those the program solves a few k-points and interpolates to the rest, which isn't its default, and the search's trials take a coarser mesh. The other cells' meshes are about as dense. The other methods are such single points on r²SCAN's lowest structures, scaled to their own volume of CoSi2: PBEsol (390 eV, lengths × 0.9993) and RPBE (390 eV, lengths × 1.0144). Neighbours are an element's atoms up to 1.25 times as far as its nearest. A segregation energy is a form's energy less that of the guest's lowest form in the perfect crystal, so a negative one means that the interface binds it. Whether the guest would dissolve or precipitate isn't tested.", "known_errors": "In our tests on 6 cases at interfaces, twice the area moved the lowest segregation energy by 0.04 eV on average (8% of the mean size, and at most 0.11 eV), and the change in the work of separation by 0.07 eV on average (8% of the mean size, and at most 0.18 eV). Harder searches on other potentials found a form over 0.05 eV lower, in the bulk or at the interface, in none of 20 random cases, and on the faces in 4 of 20. None of those tests had a compound wire or SiO2. ", "lab_check": "Too few measurements could be compared to pass or fail our segregation energies at interfaces. Against the only one, a loosely measured enthalpy at Al's interface with Al₂O₃, r²SCAN bound the guest too weakly, by 57% of the measured size.", "clean_interface": {"method": "r²SCAN", "surface_cells_of_wire_and_partner": [7, 13], "angle_between_their_shortest_lattice_vectors_deg": 5.2, "wire_strain_percent": 0, "partner_principal_strains_percent": [2.0, 2.0], "wire_thickness_A": 15.3, "partner_thickness_A": 8.5, "wire_atoms_in_a_full_layer": 21, "wire_atoms_added_at_the_interface": 0, "wires_outer_layers": [{"atoms": 21, "spacing_from_the_partners_first_layer_A": 2.6}], "pairs_across_the_interface": {"Co-Ru": {"shortest_A": 2.7, "within_3.26_A": {"pairs_per_nm2": 17.5, "mean_A": 2.77}}, "Si-Ru": {"shortest_A": 2.28, "within_3.08_A": {"pairs_per_nm2": 29.2, "mean_A": 2.61}}}, "a_layer_of_the_wire": "It has 3 planes, over which its values are means. The outermost plane is 1.89 Å from the partner's first layer.", "work_of_separation_J_m2": 3.85, "work_of_parting_one_layer_within_the_wire_J_m2": 3.13, "found_by": "learned potentials' searches over translations and the number of the wire's formula units, with the lowest forms relaxed in r²SCAN. The orientation and termination were chosen, and the interface was kept sharp."}, "in_the_perfect_crystal": [{"form": "in place of Si", "r²SCAN": {"site_without_the_guest": {"neighbours": "4 Co at a mean 2.30 Å and 6 Si at a mean 2.66 Å", "Voronoi_volume_A3": 13.5}, "guest_to_neighbours_A": {"Co": [2.23, 2.23, 2.24, 2.24], "Si": [2.69, 2.69, 2.69, 2.7, 2.7, 2.7]}, "guest_Voronoi_volume_A3": 13.3, "largest_move_of_the_host_A": 0.07, "guest_Bader_charge_e": -0.36}}], "at_the_interface": [{"form": "in place of Si, 0.9 Å from the plane", "such_places_per_nm2": 1.17, "r²SCAN": {"site_without_the_guest": {"neighbours": "3 Co at a mean 2.29 Å, 3 Ru at a mean 2.46 Å and 3 Si at a mean 2.72 Å", "Voronoi_volume_A3": 13.1}, "guest_to_neighbours_A": {"Co": [2.26, 2.26, 2.26], "Ru": [2.35, 2.35, 2.35], "Si": [2.89, 2.9, 2.9, 3.52, 3.52, 3.52, 3.52, 3.52, 3.52]}, "guest_Voronoi_volume_A3": 12.7, "largest_move_of_the_host_A": 0.12, "guest_Bader_charge_e": -0.26, "segregation_energy_eV": -0.41}}, {"form": "in place of Si, 1.0 Å from the plane", "such_places_per_nm2": 3.5, "r²SCAN": {"site_without_the_guest": {"neighbours": "3 Co at a mean 2.28 Å, 3 Ru at a mean 2.62 Å and 3 Si at a mean 2.63 Å", "Voronoi_volume_A3": 13.1}, "guest_to_neighbours_A": {"Co": [2.14, 2.16, 2.33], "Ru": [2.22], "Si": [2.55, 2.68, 2.71]}, "guest_Voronoi_volume_A3": 12.8, "largest_move_of_the_host_A": 0.11, "guest_Bader_charge_e": -0.32, "segregation_energy_eV": -0.23}}, {"form": "in place of Si, 0.9 Å from the plane (the tightest site)", "such_places_per_nm2": 3.5, "r²SCAN": {"site_without_the_guest": {"neighbours": "3 Co at a mean 2.27 Å, 3 Ru at a mean 2.51 Å and 3 Si at a mean 2.64 Å", "Voronoi_volume_A3": 12.4}, "guest_to_neighbours_A": {"Co": [2.15, 2.23, 2.26], "Ru": [2.3, 2.4, 2.83], "Si": [2.55, 2.68, 2.9]}, "guest_Voronoi_volume_A3": 12.1, "largest_move_of_the_host_A": 0.1, "guest_Bader_charge_e": -0.35, "segregation_energy_eV": -0.12}}, {"form": "in place of Si, 2.5 Å from the plane", "such_places_per_nm2": 3.5, "r²SCAN": {"site_without_the_guest": {"neighbours": "4 Co at a mean 2.32 Å and 6 Si at a mean 2.60 Å", "Voronoi_volume_A3": 13.0}, "guest_to_neighbours_A": {"Co": [2.18, 2.22, 2.22, 2.4], "Si": [2.51, 2.52, 2.53, 2.7, 2.75, 2.83]}, "guest_Voronoi_volume_A3": 12.9, "largest_move_of_the_host_A": 0.11, "guest_Bader_charge_e": -0.44, "segregation_energy_eV": 0.11}}, {"form": "in place of Si, 2.4 Å from the plane (the roomiest site)", "such_places_per_nm2": 3.5, "r²SCAN": {"site_without_the_guest": {"neighbours": "4 Co at a mean 2.34 Å and 6 Si at a mean 2.66 Å", "Voronoi_volume_A3": 13.6}, "guest_to_neighbours_A": {"Co": [2.22, 2.25, 2.3, 2.34], "Si": [2.58, 2.65, 2.69, 2.73, 2.8, 2.82]}, "guest_Voronoi_volume_A3": 13.5, "largest_move_of_the_host_A": 0.11, "guest_Bader_charge_e": -0.39, "segregation_energy_eV": 0.18}}, {"form": "in place of Si, 2.4 Å from the plane", "such_places_per_nm2": 1.17, "r²SCAN": {"site_without_the_guest": {"neighbours": "4 Co at a mean 2.30 Å, 6 Si at a mean 2.69 Å and 1 Ru at a mean 2.79 Å", "Voronoi_volume_A3": 13.0}, "guest_to_neighbours_A": {"Co": [2.17, 2.24, 2.24, 2.24], "Si": [2.59, 2.59, 2.59, 2.92, 2.93, 2.93]}, "guest_Voronoi_volume_A3": 13.1, "largest_move_of_the_host_A": 0.4, "guest_Bader_charge_e": -0.42, "segregation_energy_eV": 0.22}}], "lowest_form": {"segregation_energy_eV": {"r²SCAN": -0.41, "PBEsol": -0.4, "RPBE": -0.41}, "agreement": "The methods agree on the sign. In r²SCAN, PBEsol and RPBE the interface binds the guest. They span 0.01 eV, or 2% of the largest."}, "cohesion": {"method": "The cell is parted between its two materials by 13 Å of vacuum, with a dipole correction, and relaxed. The change in the work of separation is the guest's energy on the faces less that in its lowest form at the interface (Rice and Wang's measure), so a positive one strengthens it and a negative one embrittles it. This is ideal brittle parting, with no plasticity, and it matters only as far as the guest gathers there. r²SCAN relaxed 3 of the potential's forms on the faces. The two materials stay joined at the cell's second interface.", "lab_check": "This sort missed its lab check, of the sign of a guest's effect on adhesion. With the guest in the lowest form that counted on either face, r²SCAN (in some cases r²SCAN+rVV10) had the right sign in 12 of 13 cases where it lowers a measured adhesion, and in 6 of 11 where it raises one (3 of 11 before we found values on oxides' faces unsound, and stopped counting them). With the guest kept on the wire's face those were 9 of 13 and 9 of 11. Most of the measurements are loose, and a bare face can be far more reactive than a real one.", "with_the_guest_on_the_face_of_the_wire": {"form": "in place of Si, in the outermost plane of the face of CoSi2", "r²SCAN": {"site_without_the_guest": {"neighbours": "3 Co at a mean 2.27 Å and 3 Si at a mean 2.60 Å"}, "guest_to_neighbours_A": {"Co": [2.22, 2.22, 2.22], "Si": [2.62, 2.62, 2.62]}, "largest_move_of_the_host_A": 0.06, "guest_Bader_charge_e": -0.36, "change_in_work_function_eV": 0.02, "segregation_energy_eV": -0.88}, "change_in_work_of_separation_eV_per_guest": {"r²SCAN": -0.47, "PBEsol": -0.4, "RPBE": -0.44}, "at_this_coverage": {"r²SCAN": {"J_m2": -0.09, "percent_of_the_clean_work": -2.3}}, "agreement": "The methods agree on the sign. In r²SCAN, PBEsol and RPBE it lowers the work of this parting, which isn't the easiest. They span 0.07 eV, or 15% of the largest."}, "with_the_guest_on_the_face_of_the_other_material": {"form": "1.5 Å beyond the outermost plane of the face of Ru, with one Si site left empty on the other face", "r²SCAN": {"site_without_the_guest": {"neighbours": "3 Co at a mean 2.27 Å and 3 Si at a mean 2.60 Å"}, "guest_to_neighbours_A": {"Ru": [2.28, 2.28, 2.28]}, "largest_move_of_the_host_A": 0.16, "guest_Bader_charge_e": -0.2, "change_in_work_function_eV": 0.16, "segregation_energy_eV": -0.91}, "change_in_work_of_separation_eV_per_guest": {"r²SCAN": -0.51, "PBEsol": -0.31, "RPBE": -0.67}, "at_this_coverage": {"r²SCAN": {"J_m2": -0.1, "percent_of_the_clean_work": -2.5}}, "agreement": "The methods agree on the sign. In r²SCAN, PBEsol and RPBE it lowers the work of separation of the interface. They span 0.36 eV, or 54% of the largest."}, "notes_on_the_results": {"doubts": ["The clean CoSi2 parts more easily within itself, so this isn't where the joint would break, and its own atoms may also gain by staying on the other face."]}}, "structure": {"about": "The lowest form at the interface, relaxed in r²SCAN, in Å, from the guest outwards. The interface is normal to z.", "cell": [[9.396, 3.255, 0.0], [-7.517, 6.51, 0.0], [5.638, -1.085, 23.791]], "atoms": "P 0.00 0.00 0.00; Co 0.03 -2.00 -1.05; Co -1.75 0.98 -1.05; Co 1.72 1.03 -1.05; Ru -1.53 0.71 1.63; Ru 0.15 -1.68 1.63; Ru 1.38 0.97 1.63; Si -1.97 -1.17 -1.77; Si 2.00 -1.12 -1.77; Si -0.03 2.29 -1.77; Si -1.75 -3.05 -0.14; Si 3.52 0.01 -0.14; Si -1.77 3.04 -0.14; Si 1.81 -3.02 -0.17; Si -3.52 -0.06 -0.17; Si 1.71 3.08 -0.17; Ru -2.67 -1.82 1.76; Ru 2.91 -1.40 1.76; Ru -0.24 3.22 1.76; Ru 0.00 0.00 3.78; Si 0.01 -2.16 -3.28; Si -1.87 1.08 -3.28; Si 1.87 1.09 -3.28; Co -3.86 -2.23 -0.65; Co 3.87 -2.22 -0.65; Co 0.00 4.46 -0.65; Co -1.92 -1.12 -4.00; Co 0.00 2.23 -4.00; Co 1.93 -1.11 -4.00; Si 0.03 -4.31 -1.60; Si -3.75 2.13 -1.60; Si 3.72 2.18 -1.60; Ru 4.14 1.20 1.80; Ru -3.10 2.99 1.80; Ru -1.03 -4.18 1.80; Ru -2.68 -0.25 3.83; Ru 1.56 -2.20 3.83; Ru 1.13 2.45 3.83; Ru -4.27 0.49 1.90; Ru -1.58 2.26 3.80; Ru 1.72 -3.94 1.90; Ru -1.16 -2.50 3.80; Ru 2.75 0.24 3.80; Ru 2.55 3.46 1.90; Si 0.00 0.00 -4.74; Si -3.80 -2.19 -3.10; Si 3.80 -2.20 -3.10; Si 0.01 4.39 -3.10; Co -5.64 1.09 -0.50; Co -3.79 2.17 -3.88; Ru 5.64 -1.08 1.17; Si 5.64 -1.08 -1.61; Si -1.87 -3.29 -4.71; Si -1.91 3.27 -4.71; Si 3.79 0.03 -4.71; Si -3.78 0.02 -4.73; Si 1.88 -3.28 -4.73; Si 1.91 3.27 -4.73; Ru -1.39 0.67 5.93; Ru 0.12 -1.54 5.93; Ru 1.27 0.87 5.93; Ru 4.37 -1.96 3.85; Ru -4.30 2.05 3.92; Ru 0.38 -4.75 3.92; Ru 3.93 2.70 3.91; Si -5.64 1.09 -3.03; Si -1.89 -1.09 -6.28; Si 0.01 2.18 -6.28; Si 1.88 -1.09 -6.28; Ru 5.52 0.45 3.85; Ru -2.59 -1.83 5.97; Ru 2.89 -1.33 5.97; Ru -0.29 3.16 5.97; Co -5.62 -1.05 -3.88; Co 5.64 -1.08 -3.88; Co 0.00 0.00 -7.02; Ru -4.13 0.41 5.85; Ru 1.71 -3.78 5.85; Ru 2.43 3.37 5.85; Ru 4.08 1.12 5.94; Si -3.76 2.17 -6.22; Co -1.89 -3.26 -7.00; Co -1.88 3.27 -7.00; Co 3.77 0.00 -7.00; Co -3.77 0.00 -7.03; Si -1.88 1.10 -7.75; Si 0.00 -2.18 -7.75; Si 1.89 1.09 -7.75; Ru 7.03 -1.75 3.85; Ru 4.51 -3.53 5.94; Ru 5.64 -1.08 6.01; Ru -2.73 -0.16 7.97; Ru 1.51 -2.28 7.97; Ru 1.23 2.44 7.97; Si 5.64 -1.08 -6.21; Si -5.64 -1.08 -6.22; Ru -1.10 -2.53 8.01; Ru -1.64 2.22 8.01; Ru 2.74 0.31 8.01; Ru 0.00 0.00 8.59; Co -7.50 2.14 -3.88; Si -3.76 -2.17 -7.80; Si 3.77 -2.17 -7.80; Si 0.00 4.35 -7.80; Ru -4.43 1.97 7.86; Ru 0.51 -4.82 7.86; Ru 3.92 2.85 7.86; Si 0.00 0.00 -9.30; Ru 4.28 -2.04 8.13; Co -5.63 3.24 -7.03; Si -5.63 1.09 -7.82; Ru 5.49 0.57 8.13; Si -7.51 2.17 -6.22; Si -1.91 -3.25 -9.29; Si -1.86 3.28 -9.29; Si 3.77 -0.03 -9.29; Si -3.79 -0.02 -9.32; Si -1.99 -1.27 9.92; Si -0.10 2.36 9.92; Si 2.10 -1.09 9.92; Ru 8.32 -0.84 5.94; Co -1.92 1.11 -10.03; Co 1.92 1.11 -10.03; Co 0.00 -2.22 -10.03; Co -7.51 0.01 -7.03; Co -1.85 0.99 10.41; Co 0.08 -2.10 10.41; Co 1.78 1.11 10.41; Si 3.80 1.95 9.95; Si -1.88 -1.09 -10.75; Si 1.88 -1.08 -10.75; Si 0.00 2.17 -10.75; Ru 7.15 -1.78 8.13; Co -3.79 -2.20 -10.14; Si -5.60 3.24 -9.32; Si 0.00 0.00 11.38; Si 5.64 -1.08 9.93; Si 3.93 -4.19 9.95; Co -3.71 4.33 -10.14; Co -5.64 1.09 -10.15; Co 3.82 -2.17 10.82; Co -5.64 1.09 10.25; Si -3.78 2.18 -10.94; Si -7.52 0.04 -9.32; Si -3.78 0.02 11.37; Si 1.88 -3.28 11.37; Si 1.91 3.27 11.37; Si 3.71 -0.01 11.52; Co 5.61 1.03 10.82; Si -5.61 -1.07 -10.94; Si 5.64 -1.08 -10.99; Si 5.67 -3.30 11.52; Co 7.49 -2.12 10.82; Si -7.51 2.15 -10.94; Si 9.19 -1.01 9.95; Si 7.54 0.05 11.52; Co -9.41 1.13 -10.14"}, "run_times": ["relaxations with the learned potential PET-MAD, which propose the guest's sites, 3 runs (96 to 157 atoms): 45 to 236 s each on 16 vCPUs (AMD EPYC).", "r²SCAN relaxation, 10 runs (96 to 157 atoms): 68 to 1,297 s each on 8 vCPUs (AMD EPYC, Intel Xeon).", "r²SCAN single point, with a search for lower electronic states, in the DFT code, 2 runs (96 atoms): 477 to 519 s each on 8 vCPUs (AMD EPYC).", "PBEsol stresses of the perfect crystal, for its lattice, in the DFT code (3 atoms): 6 s on 16 vCPUs (AMD EPYC).", "PBEsol single point, with a search for lower electronic states, in the DFT code, 2 runs (96 atoms): 176 to 190 s each on 8 vCPUs (AMD EPYC).", "RPBE stresses of the perfect crystal, for its lattice, in the DFT code (3 atoms): 6 s on 16 vCPUs (AMD EPYC).", "RPBE single point, with a search for lower electronic states, in the DFT code, 2 runs (96 atoms): 163 to 179 s each on 8 vCPUs (AMD EPYC).", "r²SCAN single point, with a search for lower electronic states, in the DFT code, 8 runs (157 atoms): 901 to 2,143 s each on 16 vCPUs (AMD EPYC, Intel Xeon).", "PBEsol single point, with a search for lower electronic states, in the DFT code, 3 runs (157 atoms): 27 to 45 s each on one H100.", "PBEsol single point, with a search for lower electronic states, in the DFT code (157 atoms): 26 s on one H200.", "RPBE single point, with a search for lower electronic states, in the DFT code, 3 runs (157 atoms): 29 to 61 s each on one H100.", "RPBE single point, with a search for lower electronic states, in the DFT code (157 atoms): 28 s on one H200.", "r²SCAN relaxation (157 atoms): 15 s on one H200.", "r²SCAN relaxation, 4 runs (157 atoms): 15 to 17 s each on one H100.", "r²SCAN single point, with a search for lower electronic states, in the DFT code, 2 runs (157 atoms): 75 to 76 s each on one H100.", "PBEsol single point, with a search for lower electronic states, in the DFT code (157 atoms): 888 s on 16 vCPUs (Intel Xeon).", "RPBE single point, with a search for lower electronic states, in the DFT code (157 atoms): 1,054 s on 16 vCPUs (Intel Xeon)."]}